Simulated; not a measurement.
{"formula": "Ni6Rh5Pt", "space_group": "Immm", "property": "plasma frequency and Fermi velocity", "method": {"name": "r²SCAN", "program": "The DFT code and BoltzTraP2 26.3.1", "known_error": "In our tests on 28 metals, its plasma frequencies missed the measured ones by 13% in the median and were mostly too high, most of all in the magnets Fe and FeSn, at 1.7 and 2.6 times the measured."}, "notes": ["BoltzTraP2 interpolated the bands from 12423 irreducible k-points. The sums over the Fermi surface are at 300 K, without spin–orbit coupling. The plasma frequency is Drude's, unscreened. All electrons are taken to have one mean free path λ, which isn't calculated. Correlations that make electrons heavier are left out.", "These are the figures of the magnetic order that is given, and can change much with that order.", "The remaining notes are on the crystal's structure and ground state.", "The magnetic orders were compared without spin–orbit coupling, which is strong on Rh, and can change which is lowest.", "r²SCAN can give a metal moments that are too large, or that the real one lacks, and can choose the wrong order."], "values": {"plasma_frequency_eV": 5.93, "rms_fermi_velocity_1e5_m_per_s": 4.08, "resistivity_times_mean_free_path_1e-16_ohm_m2": 6.88, "lowest_plasma_frequency_eV": 5.84, "highest_plasma_frequency_eV": 6.02, "resistivity_times_mean_free_path_along_best_axis_1e-16_ohm_m2": 6.71, "resistivity_times_mean_free_path_along_worst_axis_1e-16_ohm_m2": 7.02, "spin_polarisation_of_current_percent": 23}, "structure": {"cell": {"a": 3.723, "b": 7.249, "c": 11.176}, "sites": [["Ni", "4g", 0, 0.2488, 0], ["Ni", "8l", 0, 0.2506, 0.3328], ["Rh", "2b", 0, 0.5, 0.5], ["Rh", "4i", 0, 0, 0.1662], ["Rh", "4j", 0.5, 0, 0.33], ["Pt", "2c", 0.5, 0.5, 0]], "relaxed_in": "r²SCAN", "starting_structure": "a calculated one from the Alexandria database"}, "ground_state": {"method": "r²SCAN", "program": "dft", "energy_above_hull_meV_per_atom": 38, "magnetic_order": "ferromagnetic"}, "notes_on_the_results": {"notes": ["The plasma frequency is 6.02 eV along c, 5.93 along a and 5.84 along b, with a root mean square of 5.93.", "The resistivity times λ is 6.71 × 10⁻¹⁶ Ω m² along a, 6.93 along c and 7.02 along b, with a harmonic mean of 6.88.", "The mean plasma frequency is 4.65 eV for the majority spin and 3.68 eV for the minority spin, which add in squares. In these sums the two spins have 0.22 and 0.80 states per eV and atom, with root-mean-square velocities of 6.92 and 2.86 × 10⁵ m/s. With one relaxation time, the current's spin polarisation is 23%, in favour of the majority spin."]}, "run_times": {"this_property": ["r²SCAN single point with band energies, 67 runs (12 atoms, 675 k-points, spin-polarised): from 26 s (bands at 302 k-points) to 2.1 min (bands at 319 k-points) on 16 vCPUs, summing to 69 min.", "BoltzTraP2, band interpolation and Boltzmann transport, 4 runs (12 atoms): from 14 s (24 bands, 98 irreducible k-points) to 39 s (26 bands, 1,513 irreducible k-points) on 4 vCPUs (AMD EPYC), summing to 99 s.", "BoltzTraP2, band interpolation and Boltzmann transport, 2 runs (12 atoms, 26 bands): 97 s (4,246 irreducible k-points) and 11 min (12,423 irreducible k-points) on 32 vCPUs (AMD EPYC).", "Together these used 25 vCPU-hours."]}}